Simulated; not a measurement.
{"formula": "RuP4", "space_group": "P-1", "property": "point defect", "of": {"defect": "Se on P's site", "site": ["P", "2i", 0.1787, 0.1616, 0.7849]}, "method": {"name": "HSE06 supercell at one k-point, with the atoms held where r²SCAN left them after a search in PBEsol, and corrected for its size", "program": "VASP 6.6.1, with our DFT code for the band gap and the permittivities, and pydefect 0.10.1 for the correction"}, "notes": ["Only the nearest neighbours are listed, so longer bonds may be left out.", "The remaining notes are on the crystal's structure and ground state.", "The gap in r²SCAN is typically 20 to 30% too narrow, by our tests."], "caution": "Some of these results are doubtful; see the notes after them.", "values": {"host_band_gap_eV": 1.93, "stable_charges": [1, 0], "further_charges_may_be_stable": true, "transition_levels": [{"charges": "+1/0", "above_valence_band_eV": null, "below_conduction_band_eV": null}]}, "structure": {"cell": {"a": 4.732, "b": 7.17, "c": 7.548, "alpha": 111.1, "beta": 90.37, "gamma": 100.52}, "sites": [["Ru", "1a", 0, 0, 0], ["Ru", "2i", 0.0587, 0.6265, 0.3291], ["P", "2i", 0.1787, 0.1616, 0.7849], ["P", "2i", 0.2059, 0.7042, 0.8759], ["P", "2i", 0.273, 0.4272, 0.4508], ["P", "2i", 0.3409, 0.914, 0.5625], ["P", "2i", 0.3912, 0.1691, 0.2316], ["P", "2i", 0.4016, 0.6317, 0.0993]], "relaxed_in": "r²SCAN", "starting_structure": "a measured one from the Crystallography Open Database"}, "ground_state": {"method": "r²SCAN", "program": "our DFT code", "energy_above_hull_meV_per_atom": 0, "magnetic_order": "none"}, "notes_on_the_results": {"notes": ["Charges from +1 to −1 were calculated, in a supercell of 75 atoms whose images lie 10.2 Å apart. There, at one mean-value k-point, away from Γ, VASP relaxed twelve defect structures with PBEsol, and then, with r²SCAN, the best at each charge that the defect held. A relaxation stops, often at its first step in the second functional, once it is predicted to gain under 4 meV more in the first or 8 meV in the second, and that gain is counted. One that runs out of steps may have up to 50 meV left. The size correction (after Kumagai and Oba) uses a static permittivity of 17.8 to 19.6 by axis. Of three sites it is on the one that is lowest at a charge of +1, by 0.10 and 0.18 eV in PBEsol. Its other charges were started only there, and on another site its levels may differ. Of the six sites that P has, only three were calculated.", "VASP then ran HSE06 on three of the defect's structures and on the perfect cell, with the atoms held. Those are the states that were stable in r²SCAN or might become so, and the hybrid hasn't tested any other charge. The valence-band top is the perfect cell's highest level, moved by r²SCAN's step from its k-point to the true top, and the gap of 1.9 eV is HSE06's by our DFT code.", "A carrier is widely spread in the hybrid. In so small a cell its exchange with itself and the size correction then make its level too deep, so that isn't settled.", "A charge of −1 isn't counted, since its last carriers may belong to the host, and stay near the defect only in so small a cell. But it may be a real state of the defect.", "As the Fermi level rises through the gap, the defect's charge seems to go from +1 to 0, then −1. (+1/0) isn't settled, and came out 1.87 eV above the valence-band top and 0.06 eV below the conduction-band bottom. (0/−1) isn't settled, and came out 1.92 eV above the valence-band top and 0.00 eV below the conduction-band bottom.", "Counting from the valence-band top, the study from r²SCAN's energies, in the same gap, has (+1/0) shallow, about 0.019 eV from the conduction-band bottom by a hydrogen-like model.", "At a charge of +1, it has 2 P at 2.33 Å and 2 Ru at 2.46 to 2.49 Å, where P had 2 P at 2.21 Å and 2 Ru at 2.39 to 2.42 Å. At a charge of 0, with one unpaired electron and 43% of the atoms' spin on one P, three Ru and one Se, it has 2 P at 2.34 Å and 2 Ru at 2.47 to 2.50 Å, where P had 2 P at 2.21 Å and 2 Ru at 2.39 to 2.42 Å. At a charge of −1, it has 2 P at 2.33 to 2.38 Å and 2 Ru at 2.49 Å, where P had 2 P at 2.21 Å and 2 Ru at 2.39 to 2.42 Å.", "At a charge of 0 a carrier has a wide orbital, which in so small a cell gains up to 0.11 eV too much by exchange with itself, so it may be bound that much less.", "At a charge of −1 the extra electrons spread widely from each of the search's usual starting structures that settled in PBEsol, whose conduction band lies too low. A DX centre isn't ruled out."], "on_the_method": {"known_error": "Twenty donors' levels were 0.13 eV from measured ones on average, but the eight deeper than 0.1 eV were 0.3 off and the worst 1.2."}}, "run_times": {"this_property": ["Our DFT code, r²SCAN single point (15 atoms, 45 k-points): 9 s on 4 vCPUs (AMD EPYC).", "Our DFT code, HSE06 single point with band energies (15 atoms, 72 k-points, bands at 8 k-points): 4.9 min on 16 vCPUs (AMD EPYC).", "Our DFT code, r²SCAN single point with band energies (15 atoms, 96 k-points, bands at 4 k-points): 10 s on 16 vCPUs (Intel Xeon).", "Our DFT code, r²SCAN DFPT Γ-point phonons, permittivity and Born charges with their ground state (15 atoms, 72 k-points, 240-point k-mesh for the density and further k-points of its own for the field's response): 2.2 min on 16 vCPUs (AMD EPYC).", "pydefect, finite-size charge corrections, 14 runs: 2 to 3 s each on 4 vCPUs (AMD EPYC), summing to 34 s.", "Its runs, timed or not, include those on the perfect crystal, and the semilocal search for the defect's structures."]}}